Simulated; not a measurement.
{"formula": "HfZrAl2", "space_group": "P4/mmm", "property": "plasma frequency and Fermi velocity", "method": {"name": "r²SCAN", "program": "The DFT code and BoltzTraP2 26.3.1", "known_error": "In our tests on 28 metals, its plasma frequencies missed the measured ones by 13% in the median and were mostly too high, most of all in the magnets Fe and FeSn, at 1.7 and 2.6 times the measured."}, "notes": ["BoltzTraP2 interpolated the bands from 252 irreducible k-points. The sums over the Fermi surface are at 300 K, without spin–orbit coupling. The plasma frequency is Drude's, unscreened. All electrons are taken to have one mean free path λ, which isn't calculated. Correlations that make electrons heavier are left out."], "structure": {"cell": {"a": 4.259, "c": 4.169}, "sites": [["Hf", "1a", 0, 0, 0], ["Zr", "1c", 0.5, 0.5, 0], ["Al", "2e", 0, 0.5, 0.5]], "relaxed_in": "r²SCAN", "starting_structure": "a calculated one from the Alexandria database"}, "values": {"plasma_frequency_eV": 5.06, "rms_fermi_velocity_1e5_m_per_s": 5.33, "resistivity_times_mean_free_path_1e-16_ohm_m2": 10.6, "lowest_plasma_frequency_eV": 4.82, "highest_plasma_frequency_eV": 5.18, "resistivity_times_mean_free_path_along_best_axis_1e-16_ohm_m2": 10.0, "resistivity_times_mean_free_path_along_worst_axis_1e-16_ohm_m2": 12.0}, "ground_state": {"method": "r²SCAN", "program": "dft", "energy_above_hull_meV_per_atom": 82, "magnetic_order": "none"}, "notes_on_the_results": {"notes": ["The plasma frequency is 5.18 eV in the ab plane and 4.82 along c, with a root mean square of 5.06. On their own k-mesh, these sums have 0.65 states per eV and atom at the Fermi level.", "The resistivity times λ is 10.0 × 10⁻¹⁶ Ω m² in the ab plane and 12.0 along c, with a harmonic mean of 10.6.", "The remaining notes are on the crystal's structure and ground state.", "Another structure of this formula, one from Alexandria in space group Amm2, lies 49 meV per atom below the crystal."]}, "run_times": {"this_property": ["r²SCAN single point with band energies, 3 runs (4 atoms, 588 k-points): from 6 s (bands at 105 k-points) to 15 s (bands at 320 k-points) on 4 vCPUs (Intel Xeon), summing to 29 s.", "BoltzTraP2, band interpolation and Boltzmann transport, 2 runs (4 atoms, 5 bands): 7 s (105 irreducible k-points) and 7 s (252 irreducible k-points) on 4 vCPUs (Intel Xeon).", "Together these used 2.9 vCPU-minutes."]}}